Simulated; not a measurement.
{"formula": "C10H10ClFN2OS", "space_group": "P-1", "property": "spin–orbit splittings at the band edges", "method": {"name": "r²SCAN with spin–orbit coupling", "program": "dft", "known_error": "In our tests on 11 semiconductors with no atom heavier than tellurium, r²SCAN's split-off energies were typically 5% under the measured ones (in Carrier and Wei, arXiv:cond-mat/0403409), while its gaps are usually too narrow, and its spin splittings have had only one test against measurement (Sakano et al., arXiv:1205.3005)."}, "notes": ["The bands, and so the gap, were made self-consistent with spin–orbit coupling, with no atom moved.", "The crystal has an inversion, which with time reversal keeps every level twofold, so no band's spins are split.", "Coordinates of k are in the reciprocal axes of the conventional cell.", "The remaining notes are on the crystal's structure and ground state.", "In a crystal of molecules, the gap in r²SCAN+rVV10 was typically 35 to 45% narrower than by G₀W₀ in our tests."], "values": {"r²SCAN_gap_without_the_coupling_eV": 2.91, "r²SCAN_gap_with_the_coupling_eV": 2.91, "valence_top_at": "near k = (0.25, 0.12, −0.08)", "conduction_bottom_at": "near k = (0.33, 0.33, −0.5)", "valence_spin_splitting_meV": 0, "valence_spin_splitting_coefficient_α_eV_Å": 0, "conduction_spin_splitting_meV": 0, "conduction_spin_splitting_coefficient_α_eV_Å": 0}, "structure": {"cell": {"a": 5.237, "b": 8.733, "c": 11.843, "alpha": 99.83, "beta": 93.37, "gamma": 92.35}, "sites": [["C", "2i", 0.0011, 0.2674, 0.3692], ["C", "2i", 0.0599, 0.8342, 0.7327], ["C", "2i", 0.0973, 0.1692, 0.1777], ["C", "2i", 0.212, 0.3708, 0.3839], ["C", "2i", 0.2378, 0.8053, 0.2402], ["C", "2i", 0.3123, 0.2726, 0.1894], ["C", "2i", 0.3546, 0.645, 0.9342], ["C", "2i", 0.3664, 0.8054, 0.1297], ["C", "2i", 0.3663, 0.9131, 0.3423], ["C", "2i", 0.3696, 0.3735, 0.2938], ["H", "2i", 0.0517, 0.0908, 0.0968], ["H", "2i", 0.0405, 0.84, 0.2272], ["H", "2i", 0.1166, 0.6221, 0.0607], ["H", "2i", 0.2258, 0.9144, 0.7429], ["H", "2i", 0.221, 0.6862, 0.2574], ["H", "2i", 0.254, 0.448, 0.4652], ["H", "2i", 0.2469, 0.924, 0.4148], ["H", "2i", 0.4148, 0.0281, 0.3238], ["H", "2i", 0.4035, 0.1718, 0.0273], ["H", "2i", 0.4645, 0.5466, 0.6956], ["O", "2i", 0.4574, 0.1018, 0.881], ["N", "2i", 0.2623, 0.6937, 0.0414], ["N", "2i", 0.4569, 0.2625, 0.0927], ["S", "2i", 0.2241, 0.4807, 0.8546], ["Cl", "2i", 0.338, 0.1622, 0.6097], ["F", "2i", 0.1509, 0.7349, 0.5427]], "relaxed_in": "r²SCAN+rVV10", "starting_structure": "a measured one from the Crystallography Open Database"}, "ground_state": {"method": "r²SCAN+rVV10", "program": "dft", "energy_above_hull_meV_per_atom": 263, "magnetic_order": "none"}, "notes_on_the_results": {"notes": ["Without the coupling, neither edge is a threefold level that lies clear of the other bands, so no split-off energy is given.", "The remaining notes are on the crystal's structure and ground state.", "Its volume ends 7% smaller than in the measured structure from which it began. The calculation leaves out thermal and zero-point expansion."]}, "run_times": {"this_property": ["r²SCAN single point, 2 runs (52 atoms): 5 s (20 k-points) and 11 s (84 k-points) on 16 vCPUs (AMD EPYC).", "r²SCAN single point with band energies, 2 runs (52 atoms, 20 k-points): 15 s (bands at 53 k-points) and 20 s (bands at 105 k-points) on 16 vCPUs (AMD EPYC).", "r²SCAN+SOC single point with band energies (52 atoms, 20 k-points, with a search for the band edges over many further k-points): 18 s on 16 vCPUs (AMD EPYC).", "Together these used 18 vCPU-minutes."]}}